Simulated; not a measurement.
{"formula": "PrMo6Se8", "space_group": "R-3", "property": "electric field gradients and quadrupole couplings", "method": {"name": "r²SCAN", "program": "our DFT code", "known_error": "In our tests on 74 crystals, 83 quadrupole couplings of various elements lay typically 10% from the measured ones, and within 25% four times in five, though small ones can be far off."}, "notes": ["The gradients are for atoms at rest. Vzz is the tensor's principal value of largest size. A coupling is the size of eQVzz/h, for the isotope's tabulated quadrupole moment Q (Stone, IAEA, INDC(NDS)-0833, 2021). A site's number counts its element's sites in the structure's order.", "In our tests on five metals of lanthanides with 4f in the core, each relaxed in both codes, our DFT code's and VASP's gradients at atoms other than the lanthanide and Pt differed by up to a quarter, and small ones and their asymmetries by more.", "Any hyperfine field from the 4f moments of Pr is left out.", "The remaining notes are on the crystal's structure and ground state.", "Pr is calculated as trivalent, with its 4f electrons held in the core, so their moment and levels are left out. Its PAW file is pslibrary's, regenerated with an added f projector that was set by agreement with VASP."], "caution": "Some of these results are doubtful; see the notes after them.", "structure": {"cell": {"a": 9.557, "c": 12.025}, "sites": [["Pr", "3a", 0, 0, 0], ["Mo", "18f", 0.0151, 0.1676, 0.4081], ["Se", "6c", 0, 0, 0.2422], ["Se", "18f", 0.0013, 0.6286, 0.7492]], "relaxed_in": "r²SCAN", "starting_structure": "a calculated one from the Materials Project"}, "values": {"sites": {"Pr": {"Vzz_1e21_V_per_m2": null}, "Mo": {"Vzz_1e21_V_per_m2": -3.39, "asymmetry": 0.57, "Vzz_axis": "at 22° to its shortest bond (to Se)", "isotope": "95Mo", "quadrupole_coupling_size_MHz": 1.8, "highest_NQR_line_MHz": 0.512}, "Se1": {"Vzz_1e21_V_per_m2": 3.31, "asymmetry": 0.0}, "Se2": {"Vzz_1e21_V_per_m2": -8.73, "asymmetry": 0.45}}}, "ground_state": {"method": "r²SCAN", "program": "our DFT code", "energy_above_hull_meV_per_atom": 0, "magnetic_order_without_4f_moments": "none"}, "notes_on_the_results": {"notes": ["In 10²¹ V/m², Vzz comes out as −11.5 (asymmetry 0.00) at Pr. That isn't given as a value, since the 4f electrons are frozen as a round shell, which leaves out their own gradient.", "By Löwdin's projections, Mo's d orbitals hold 5.24 electrons, and dxy + dx²−y² − (dxz + dyz)/2 − dz² is −0.04, with z along the axis of Vzz. These counts move charge from anions to cations, so they compare only between sites with like neighbours, and to about 0.03 electron. A positive imbalance makes Vzz more positive, but uneven p orbitals, which aren't counted, often outweigh it.", "At Se1 and Se2, a coarser mesh of k-points may change the gradient by up to a quarter, or by 0.04 × 10²¹ V/m² where it is small.", "The remaining notes are on the crystal's structure and ground state.", "The ground state's Fermi level lies about 0.2 eV below a gap of about 0.9 eV, with 1 hole between them for every 15 atoms."]}, "run_times": {"this_property": ["Our DFT code, r²SCAN single point with electric field gradients, 2 runs (15 atoms): 19 s (320 k-points) and 28 s (648 k-points) on 16 vCPUs (AMD EPYC).", "Our DFT code, r²SCAN single point (15 atoms, 320 k-points): 25 s on 16 vCPUs (AMD EPYC).", "Together these used 19 vCPU-minutes."]}}